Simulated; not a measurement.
{"formula": "Fe2TcCl8", "space_group": "C2/m", "property": "refractive index and optical absorption", "method": {"name": "r²SCAN+U+rVV10 by independent particles, moved to HSE06's gap, without excitons, local fields, phonons or spin–orbit coupling", "program": "dft", "known_error": "We have no test on magnets, and in our tests on 54 other crystals with direct gaps over 1.2 eV, it missed the refractive index measured below the gap by 3% on average."}, "notes": ["In a magnet one shift for all transitions is crude, and those within an ion's own shell, which colour many such crystals, are missing. Local fields would lower the index and the absorption most for light polarised perpendicular to its chains.", "The onsets share the error of HSE06's gap. In our tests on 44 magnetic insulators of 3d metals, HSE06 missed the measured gap, mostly an edge of absorption, by 0.7 eV on average, and was usually too wide.", "The remaining notes are on the crystal's structure and ground state.", "r²SCAN+U+rVV10 can choose the wrong magnetic order, or give one to a crystal that really has none."], "caution": "Some of these results are doubtful; see the notes after them.", "structure": {"cell": {"a": 13.226, "b": 6.961, "c": 5.985, "beta": 90.97}, "sites": [["Fe", "4i", 0.1651, 0, 0.4205], ["Tc", "2a", 0, 0, 0], ["Cl", "4i", 0.1564, 0, 0.8116], ["Cl", "4i", 0.3239, 0, 0.3254], ["Cl", "8j", 0.0644, 0.2413, 0.2423]], "relaxed_in": "r²SCAN+U+rVV10 (U = 2.5 eV on Fe)", "starting_structure": "a calculated one from the Alexandria database"}, "values": {"refractive_index_at_long_wavelengths": 2.11, "electronic_permittivity": 4.44, "refractive_index_at_589_nm": 2.01, "refractive_index_at_589_nm_by_polarisation": {"at 43° from c": 1.53, "along b": 2.07, "at 42° from a": 2.35}, "birefringence_at_long_wavelengths": 0.291, "birefringence_at_589_nm": 0.821, "abbe_number": null, "onset_of_direct_absorption_at_1_per_μm_eV": 1.69, "onset_above_band_gap_eV": 0.05, "onset_of_direct_absorption_at_10_per_μm_eV": 1.74, "direct_absorption_at_589_nm_per_μm": 0.73, "efficiency_of_an_ideal_solar_cell_0.5_μm_thick_by_direct_absorption_percent": 18.8}, "ground_state": {"method": "r²SCAN+U+rVV10", "program": "dft", "energy_above_hull_meV_per_atom": 101, "magnetic_order": "antiferromagnetic"}, "notes_on_the_results": {"notes": ["Every transition is moved up by 0.47 eV, which makes the least direct gap 1.69 eV, as in HSE06. The band gap in HSE06 is 1.64 eV, and without phonons nothing is absorbed between the two.", "The transition across r²SCAN+U+rVV10's least direct gap is weak: its Kane energy 2|p|²/m is 0.06 eV, as a mean over polarisations. No transition at that point up to 3.0 eV higher has a mean Kane energy of 1 eV. But absorption is strong just above that gap, so the transition across the least direct gap doesn't describe the edge.", "Some polarisation reaches 1 per μm at 1.69 eV, but from 2.14 to 2.44 eV none does, and only at 2.47 eV do they all. The first polarisation lies at 30° from c and the last at 45° from c, 15° apart. In between, the strongest absorption falls back to 0.06 per μm, at 2.25 eV.", "Up to 9 eV, the mean ε₂, smoothed by 0.1 eV, has 7 peaks, of which the lowest in energy and the most prominent are 3.0 at 1.8 eV, 2.1 at 2.7 eV, 3.5 at 4.7 eV and 3.2 at 6.4 eV.", "Light of 589 nm lies above the direct gap, so the index there is the real part of a complex one, which we haven't tested and which can change fast with the wavelength. The mean index rises by 1.5955 from 656 to 486 nm, for an Abbe number of 0.6, which doesn't count, since the crystal absorbs at or near those wavelengths.", "Sunlight (AM1.5G) offers 24.5 mA/cm² above the band gap of 1.64 eV, of which a film 500 nm thick on a mirror, with no reflection at its front, absorbs 15.4 by direct transitions. With only the radiative loss of a perfect absorber with that gap, a film's efficiency would be 18.8%.", "A weaker band lies below the main absorption, and the onset at 1 per μm may be either's.", "The remaining notes are on the crystal's structure and ground state.", "The crystal's relaxation moved far from the starting structure.", "The crystal has moments on Tc, which has no U, and in our tests on such compounds the gap in r²SCAN+U+rVV10 was typically a third of HSE06's."]}, "run_times": {"this_property": ["HSE06 single point with band energies (22 atoms, 18 k-points, bands at 5 k-points, spin-polarised): 2.6 min on 16 vCPUs (Intel Xeon).", "HSE06 single point with band energies (22 atoms, 18 k-points, bands at 5 k-points, spin-polarised): 83 s on 32 vCPUs (Intel Xeon).", "PBEsol+U single point, 2 runs (22 atoms, 12 k-points, spin-polarised): 20 to 38 s each on 4 vCPUs (Intel Xeon).", "PBEsol+U search for the lowest filling of the orbitals (22 atoms, 12 k-points, spin-polarised, light settings): 2.9 min on 4 vCPUs (Intel Xeon).", "r²SCAN+U+rVV10 single point with independent-particle optics (22 atoms, 81 k-points, 233 bands, k·p interpolation between the k-points, spin-polarised): 2.4 min on 16 vCPUs (Intel Xeon).", "r²SCAN+U+rVV10 single point with independent-particle optics (22 atoms, 81 k-points, 1 k-point for the optics, 63 empty bands, spin-polarised): 73 s on 16 vCPUs (Intel Xeon).", "Together these used 2.7 vCPU-hours."]}}